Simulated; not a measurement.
{"title": "Si₂H₆(g) → SiH₃* + SiH₃*, at whichever two nearby dimer atoms give the lowest path (bare Ge and bare Ge) on Ge(001)-2×1, strained by +1.5% in its plane", "sort": "dissociative adsorption", "process": "epitaxy on Ge from the vapour, or its doping, pretreatment or contamination", "equation": "Si₂H₆(g) → SiH₃* + SiH₃*", "surface": "Ge(001)-2×1, strained by +1.5% in its plane: rows of dimers, eight to a cell. It is clean. The site is whichever two nearby dimer atoms give the lowest path (Ge and Ge), which are bare. In the equation, * marks a group on the surface.", "molecules": ["disilane"], "series": [{"series": "dissociative adsorption, as the strain changes (reaction: Si₂H₆(g) → SiH₃* + SiH₃*; crystal: Ge; face: (001)-2×1; cover of the other sites: none; at whichever two nearby dimer atoms give the lowest path (bare Ge and bare Ge))", "what_changes": "the strain", "here": "strained by +1.5% in its plane"}, {"series": "dissociative adsorption, as the crystal changes (reaction: Si₂H₆(g) → SiH₃* + SiH₃*; face: (001)-2×1; cover of the other sites: none; site: whichever two nearby dimer atoms give the lowest path; strain: strained by +1.5% in its plane)", "what_changes": "the crystal", "here": "Ge, at whichever two nearby dimer atoms give the lowest path (bare Ge and bare Ge)"}, {"series": "dissociative adsorption, as the reaction changes (crystal: Ge; face: (001)-2×1; cover of the other sites: none; strain: strained by +1.5% in its plane; at whichever two nearby dimer atoms give the lowest path (bare Ge and bare Ge))", "what_changes": "the reaction", "here": "Si₂H₆(g) → SiH₃* + SiH₃*"}], "method": {"slab": "The slab has 7 atomic layers, and was built, before its strain, at the bulk's r²SCAN+rVV10 lattice constants. Its lowest two layers are held, as is the underside's ending of H. The top's reconstruction and cover were chosen, and weren't tested against others. For this record DFT relaxed all but the 64 held atoms of the slab's 144 (Ge₁₁₂H₃₂), in a periodic cell of 16.24 by 16.24 Å at 90° (2.64 nm²) that is 27.5 Å high.", "dft": "Plane-wave PAW DFT in our DFT code, with a cutoff of 510 eV (around which the plane waves fade out), the single k-point (0.25, 0.25), Gaussian smearing of 0.02 eV and a dipole correction. Each gas is one molecule in a box, at the same cutoff. Structures were converged on r²SCAN+rVV10's own forces, to 0.03 eV/Å unless a doubt says otherwise, by our optimiser, in which a learned potential only chooses the next point. Each energy is then a single point with a search for lower electronic states, magnetic ones included. The values in HSE06-D3(BJ), rev-vdW-DF2 and RPBE are such single points on r²SCAN+rVV10's structures, and not those methods' own minima or saddles. RPBE has no dispersion term, so can put a state that dispersion binds, as it does a large adsorbed molecule, far too high.", "search": "Paths were searched with the potential PET-MAD (PET-MAD-S 1.6, learned from r²SCAN without spin), with D3(BJ) added. From 10 choices of reacting atoms it relaxed 112 poses with the bonds half made, tried to climb from 18 of them to saddles, and drove the bonds from 10 other starts, and found 6 paths, repeats included. The choices were of these sorts: the two halves go to the two atoms of one dimer; the two halves go to neighbouring atoms of two dimers in one row; the two halves go to facing atoms of two dimer rows; the two halves go to opposite ends of two neighbouring dimers. 3 of the lowest paths were then tried in DFT. The record gives one that runs downhill from the gas if there is one, and otherwise the lowest, preferring those without side reactions. Each saddle has a negative curvature in DFT, and was followed down on both sides. A lower path, or another reaction altogether, may exist. Any barrier between the gas and the path's start wasn't searched for in DFT.", "zero_point_terms": "They are harmonic, from the vibrations of 16 atoms at and around the reacting bonds, with all the others held. Each is for r²SCAN+rVV10's own states, and needn't suit a method whose value is between others.", "warnings": "The optimiser's points go through the program's interface for dynamics, which can warn of a trajectory's energy whenever the search jumps to an unrelated structure. A real change of electronic state at a given structure shows against its single point, and is then listed as a doubt."}, "known_errors": ["This sort of step missed our check against measurements. Against 3 measured activation energies of hydrides' and HCl's sticking on Si(001) and Ge(001), with zero-point terms added and the lowest of our mechanisms for each, r²SCAN+rVV10 was off by 0.33 eV on average (98% of their mean size), and too low in each. On the same structures the error was 0.26 eV (77%) in HSE06-D3(BJ), 0.21 eV (62%) in rev-vdW-DF2, 0.19 eV (57%) in RPBE. An apparent activation energy of sticking is only a rough measure of the saddle's energy from the gas.", "In 94 random steps of this kind, a second search with two to four times the tries found a path more than 0.1 eV lower, or one with no barrier, in 6, where barriers averaged 1.0 eV. Six slower ones hadn't ended, and neither search can find a mechanism that wasn't among its routes.", "On our structures, mostly of non-metals, VASP's single points repeated 133 of r²SCAN+rVV10's barriers to 0.008 eV on average (1% of their mean size), and 159 reaction energies to 0.012 eV (1%). A finer k-mesh moved such values by under 0.01 eV on average (under 1%), and by 0.17 eV at most.", "Energies are electronic ones, extrapolated to no smearing, with no zero-point, thermal or entropy terms and no spin–orbit coupling. They hold for this slab and coverage, and the slab's size wasn't varied for this case."], "doubts": ["Some of these results are doubtful; see the notes after them."], "reacting_bonds": {"site_and_mechanism": "the two halves go to facing atoms of two dimer rows", "bonds_to_form": ["Si145–Ge10", "Si146–Ge11"], "bonds_to_break": ["Si145–Si146"]}, "outcome": "One saddle was found on the path.", "values": [{"quantity": "barrier", "definition": "The energy of the saddle less that of the path's start.", "eV": null}, {"quantity": "saddle's energy from the gas", "definition": "The energy of the saddle less that of the reactants apart. It's negative where the saddle lies below the gas's level.", "eV": null}, {"quantity": "reverse barrier, with further reactions", "definition": "The energy of the saddle less that of the path's end. It isn't that of the equation as written, since other bonds have changed too (in the path's end, Ge11–H147 formed).", "eV": null}, {"quantity": "largest rise", "definition": "Each method's own largest rise from one state to a later one, between the reactants and the products, among the states that it calculated. In r²SCAN+rVV10 it's from the path's start to the saddle.", "eV": null}, {"quantity": "adsorption energy", "definition": "The energy of the path's start less that of the reactants apart. It's negative where the gas binds, before it reacts. Only places near the reacting sites were searched.", "eV": {"r²SCAN+rVV10": -0.55, "HSE06-D3(BJ)": -0.75, "rev-vdW-DF2": -0.44, "RPBE": 0.37}, "agreement": "The slab's 3 methods with dispersion agree on the sign, and span 0.31 eV, or 56% of r²SCAN+rVV10's value. RPBE, without dispersion, has the opposite sign to r²SCAN+rVV10.", "zero_point_term_to_add_eV": {"r²SCAN+rVV10": 0.03}}, {"quantity": "reaction energy, with further reactions", "definition": "The energy of the path's end less that of the reactants apart. It's negative where the step releases energy. The product is the minimum in which this path ends, and may not be the lowest. It isn't that of the equation as written, since other bonds have changed too (in the path's end, Ge11–H147 formed).", "eV": {"r²SCAN+rVV10": 0.11, "HSE06-D3(BJ)": -0.01, "rev-vdW-DF2": 0.26, "RPBE": 0.99}, "agreement": "The slab's 3 methods with dispersion lie on both sides of zero, and span 0.27 eV, or 245% of r²SCAN+rVV10's value. RPBE, without dispersion, has the same sign as r²SCAN+rVV10.", "zero_point_term_to_add_eV": {"r²SCAN+rVV10": -0.03}}, {"quantity": "reaction energy to the lowest product found", "definition": "The same equation's energy, to the lowest product of a separate search over sites and conformers, which a learned potential proposed and DFT relaxed. No path to that product was calculated. This case's series take this value. Its route or site, before it relaxed: the two halves go to the two atoms of one dimer. In it Ge11 is bonded to Si146, Ge23, Ge27 and Ge12; Ge12 is bonded to Si145, Ge28, Ge24 and Ge11; Si145 is bonded to H152, H150, H151 and Ge12; Si146 is bonded to H148, H149, H147 and Ge11.", "eV": {"r²SCAN+rVV10": -1.98, "HSE06-D3(BJ)": -2.12, "rev-vdW-DF2": -1.61, "RPBE": -1.06}, "agreement": "The slab's 3 methods with dispersion agree on the sign, and span 0.51 eV, or 26% of r²SCAN+rVV10's value. RPBE, without dispersion, has the same sign as r²SCAN+rVV10."}], "notes": ["No rate is given, since the barrier or the vibrations that were calculated don't support one."], "states": {"about": "All of these are r²SCAN+rVV10's, unless a key names another method. An atom's number is its place in the cell, and a bonded neighbour is any atom within about 1.3 times the sum of the covalent radii, which at a saddle can be a mere contact. Energies count from the surface before the step, with any arriving gas far away. An imaginary wavenumber is from DFT's curvature along a direction that the optimiser's model gave, so its size is a lower limit. Stiff vibrations are the harmonic ones above 1300 cm⁻¹, of the atoms around the reacting bonds alone. Bader's charges are left out where their basins were doubtful, and on a slab with covalent bonds between like atoms, where their signs can mislead. Löwdin's are on another scale, and are too positive by the electrons that their orbitals miss, as their mean shows. A slab's gap and edges are those of the whole thin slab at its k-points, surface states and underside included, so they aren't the material's own. Those points omit Γ, so they can overstate even the slab's gap, and serve only to compare states. Where a molecule has no bound empty level, its LUMO is a state of its box. The dipole is the whole cell's, and is positive where its positive end is on top.", "in_order": [{"state": "the surface before the step", "is": "a minimum", "bonded_neighbours_Å": {"Ge10": "Ge9 2.53, Ge22 2.54, Ge26 2.54", "Ge11": "Ge23 2.46, Ge27 2.46, Ge12 2.54"}, "loewdin_charges_e": {"Ge10": -0.09, "Ge11": 0.2, "mean of all atoms": 0.03}, "gap_eV": {"r²SCAN+rVV10": 0.62, "HSE06-D3(BJ)": 0.96}, "band_edges_from_the_vacuum_eV": {"r²SCAN+rVV10": {"highest_filled": -5.13, "lowest_empty": -4.51}, "HSE06-D3(BJ)": {"highest_filled": -5.22, "lowest_empty": -4.25}}, "dipole_e_Å": -0.1}, {"state": "the arriving gas", "is": "a molecule of Si₂H₆", "lengths_Å": {"Si145–Si146": 2.34}, "stiff_vibrations_per_cm": [2209, 2214, 2215, 2216, 2224, 2225], "bonded_neighbours_Å": {"Si145": "H150 1.48, H151 1.48, H152 1.48, Si146 2.34", "Si146": "H149 1.48, H148 1.48, H147 1.48, Si145 2.34"}, "loewdin_charges_e": {"Si145": 0.4, "Si146": 0.4, "mean of all atoms": 0.05}, "homo_lumo_gap_eV": {"r²SCAN+rVV10": 7.19, "HSE06-D3(BJ)": 7.45}}, {"state": "the path's start", "is": "a minimum", "energy_eV": -0.55, "lengths_Å": {"Si145–Ge10": 3.97, "Si146–Ge11": 3.06, "Si145–Si146": 2.35}, "stiff_vibrations_per_cm": [1718, 2204, 2218, 2224, 2228, 2249], "bonded_neighbours_Å": {"Ge10": "Ge9 2.53, Ge26 2.54, Ge22 2.54", "Ge11": "H147 1.93, Ge23 2.49, Ge27 2.49, Ge12 2.59", "Si145": "H150 1.48, H152 1.48, H151 1.49, Si146 2.35", "Si146": "H149 1.48, H148 1.48, H147 1.57, Si145 2.35"}, "loewdin_charges_e": {"Ge10": -0.14, "Ge11": 0.18, "Si145": 0.4, "Si146": 0.44, "mean of all atoms": 0.03}, "gap_eV": {"r²SCAN+rVV10": 0.63, "HSE06-D3(BJ)": 0.97}, "dipole_e_Å": 0.13, "other_bonds_since_the_reactants": "Ge11–H147 formed"}, {"state": "the saddle", "is": "a saddle", "energy_eV": 0.4, "lengths_Å": {"Si145–Ge10": 2.55, "Si146–Ge11": 3.05, "Si145–Si146": 2.61}, "angles_deg": {"Si146–Si145–Ge10": 74, "Si145–Si146–Ge11": 152}, "imaginary_wavenumber_per_cm": 92, "stiff_vibrations_per_cm": [1950, 2101, 2113, 2164, 2197], "bonded_neighbours_Å": {"Ge10": "Ge22 2.48, Ge26 2.48, Ge9 2.54, Si145 2.55", "Ge11": "H147 1.79, Ge23 2.47, Ge27 2.48, Ge12 2.63", "Si145": "H152 1.49, H150 1.49, H151 1.52, Ge10 2.55, Si146 2.61", "Si146": "H149 1.50, H148 1.51, H147 1.68, Si145 2.61"}, "loewdin_charges_e": {"Ge10": 0.01, "Ge11": 0.15, "Si145": 0.41, "Si146": 0.24, "mean of all atoms": 0.03}, "gap_eV": {"r²SCAN+rVV10": 0.41, "HSE06-D3(BJ)": 0.75}, "dipole_e_Å": -0.16, "other_bonds_since_the_reactants": "Ge11–H147 formed"}, {"state": "the path's end", "is": "a minimum", "energy_eV": 0.11, "lengths_Å": {"Si145–Ge10": 2.38, "Si146–Ge11": 2.9, "Si145–Si146": 3.59}, "stiff_vibrations_per_cm": [1684, 2007, 2066, 2196, 2207, 2229], "bonded_neighbours_Å": {"Ge10": "Si145 2.38, Ge26 2.47, Ge22 2.47, Ge9 2.51", "Ge11": "H147 1.80, Ge27 2.47, Ge23 2.48, Ge12 2.61, Si146 2.90", "Si145": "H150 1.48, H152 1.48, H151 1.49, Ge10 2.38", "Si146": "H148 1.51, H149 1.52, H147 1.59, Ge11 2.90"}, "loewdin_charges_e": {"Ge10": -0.01, "Ge11": 0.16, "Si145": 0.46, "Si146": 0.08, "mean of all atoms": 0.03}, "gap_eV": {"r²SCAN+rVV10": 0.34, "HSE06-D3(BJ)": 0.7}, "dipole_e_Å": -0.28, "other_bonds_since_the_reactants": "Ge11–H147 formed"}]}, "structures": {"about": "Positions in Å of the reacting groups and the atoms that hold them, with the vacuum along +z. The slab is periodic in its plane, so two bonded atoms may be printed a cell apart. The minima and saddles are r²SCAN+rVV10's.", "the path's start": "Ge9 0.96 8.12 14.82; Ge10 3.36 8.14 15.60; Ge11 9.07 8.12 14.93; Ge12 11.54 8.12 15.69; Ge22 3.96 6.22 14.04; Ge23 8.25 5.96 13.99; Ge26 3.95 10.04 14.02; Ge27 8.24 10.27 13.99; Si145 5.98 10.14 17.81; Si146 6.63 8.14 16.77; H147 8.19 8.18 16.64; H148 6.38 6.90 17.55; H149 6.16 7.98 15.38; H150 7.10 10.64 18.64; H151 5.64 11.15 16.77; H152 4.80 9.87 18.66", "the saddle": "Ge9 0.88 8.12 14.86; Ge10 3.39 8.13 15.27; Ge11 8.92 8.12 15.10; Ge12 11.47 8.12 15.75; Ge22 4.01 6.11 13.98; Ge23 8.26 5.99 14.01; Ge26 3.98 10.13 13.92; Ge27 8.25 10.24 14.01; Si145 4.09 9.15 17.50; Si146 6.23 8.01 16.54; H147 7.89 8.22 16.56; H148 6.18 6.50 16.55; H149 6.08 8.25 15.06; H150 4.76 10.47 17.54; H151 2.64 9.59 17.48; H152 4.17 8.40 18.79", "the path's end": "Ge9 0.79 8.12 14.78; Ge10 3.26 8.12 15.21; Ge11 8.94 8.13 15.16; Ge12 11.50 8.12 15.70; Ge22 4.00 6.10 13.98; Ge23 8.26 6.01 14.06; Ge26 4.01 10.13 13.98; Ge27 8.27 10.23 14.04; Si145 3.56 8.10 17.57; Si146 7.14 8.13 17.43; H147 8.59 8.50 16.89; H148 7.14 6.67 17.04; H149 6.33 8.65 16.25; H150 3.83 9.49 18.04; H151 2.30 7.61 18.18; H152 4.67 7.20 17.96"}, "notes_on_the_results": {"doubts": ["At the path's end one of a fragment's own H atoms bridges to its site. The equation's product has no such bridge, and the way on to it wasn't calculated.", "By the path's end, Ge11–H147 formed too. The equation doesn't show that, and the energies include it.", "Another proposed path, which might be lower, came to nothing in DFT. A fragment took another site first."]}, "run_times": ["relaxations with the learned potential PET-MAD and D3(BJ) (144 atoms): 37 s on 8 vCPUs (AMD EPYC).", "r²SCAN+rVV10 relaxation in our DFT code, with the learned potential PET-MAD choosing the steps, 11 runs (144 to 154 atoms): 73 to 3,320 s each on 16 vCPUs (AMD EPYC, Intel Xeon, Intel Xeon 6975P-C).", "r²SCAN+rVV10 single point in our DFT code, with a search for lower electronic states, 12 runs (144 to 152 atoms): 164 to 776 s each on 16 vCPUs (AMD EPYC, Intel Xeon, Intel Xeon 6975P-C).", "search for the step's paths with the learned potential PET-MAD and D3(BJ) (152 atoms): 5,939 s on 16 vCPUs (AMD EPYC).", "r²SCAN+rVV10 relaxation of a molecule in our DFT code, with the learned potential PET-MAD choosing the steps (8 atoms): 16 s on 8 vCPUs (AMD EPYC).", "r²SCAN+rVV10 single point of a molecule in our DFT code, with a search for lower electronic states (8 atoms): 25 s on 8 vCPUs (AMD EPYC).", "r²SCAN+rVV10 search for saddles and their ends in our DFT code, with the learned potential PET-MAD choosing the steps (152 atoms): 9,568 s on 16 vCPUs (AMD EPYC).", "rev-vdW-DF2 single point of a molecule in our DFT code, with a search for lower electronic states (8 atoms): 11 s on 8 vCPUs (AMD EPYC).", "RPBE single point of a molecule in our DFT code, with a search for lower electronic states (8 atoms): 6 s on 8 vCPUs (AMD EPYC).", "HSE06-D3(BJ) single point of a molecule in our DFT code, with a search for lower electronic states (8 atoms): 13 s on 8 vCPUs (AMD EPYC).", "rev-vdW-DF2 single point in our DFT code, with a search for lower electronic states, 2 runs (144 to 152 atoms): 206 to 214 s each on 16 vCPUs (AMD EPYC).", "RPBE single point in our DFT code, with a search for lower electronic states, 2 runs (144 to 152 atoms): 186 to 187 s each on 16 vCPUs (AMD EPYC).", "HSE06-D3(BJ) single point in our DFT code, with a search for lower electronic states (144 atoms): 34 s on one H200.", "rev-vdW-DF2 single points on 3 structures in our DFT code, with a search for lower electronic states (152 atoms): 554 s on 16 vCPUs (AMD EPYC).", "RPBE single points on 3 structures in our DFT code, with a search for lower electronic states (152 atoms): 423 s on 16 vCPUs (AMD EPYC).", "HSE06-D3(BJ) single points on 3 structures in our DFT code, with a search for lower electronic states (152 atoms): 105 s on one H200.", "r²SCAN+rVV10 force constants by finite differences in our DFT code, 4 runs (144 to 152 atoms): 2,397 to 11,667 s each on 16 vCPUs (AMD EPYC, Intel Xeon).", "r²SCAN+rVV10 force constants by finite differences in our DFT code (8 atoms): 80 s on 8 vCPUs (AMD EPYC).", "search for the lowest product with the learned potential PET-MAD and D3(BJ) (152 atoms): 559 s on 16 vCPUs (AMD EPYC).", "a run of our DFT code that needed more memory (152 atoms): 875 s on 16 vCPUs (Intel Xeon).", "HSE06-D3(BJ) single point in our DFT code, with a search for lower electronic states (152 atoms): 2,815 s on 32 vCPUs (Intel Xeon)."]}